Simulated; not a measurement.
{"material": "Ba₀.₅Pb₀.₅GeO₃/NaTa₀.₂₅Sb₀.₇₅O₃ on Ba₀.₅Pb₀.₅GeO₃(001)", "family": "junctions of perovskite oxides", "design": {"substrate": "Ba0.5Pb0.5GeO3", "face": "001", "first": "Ba0.5Pb0.5GeO3", "second": "NaTa0.25Sb0.75O3"}, "method": "PAW at 520 eV. Each layer is relaxed in r²SCAN as a strained bulk crystal. Its band edges are those of a dielectric-dependent hybrid, which is PBE0 with its share of exact exchange set once to the inverse of the layer's electronic permittivity in r²SCAN. r²SCAN adds the shifts from a finer k-mesh and from spin–orbit coupling. The potentials at the atoms of an r²SCAN superlattice line up the two layers, whose middles are held while the interfaces relax, and the barriers are the mean of its two interfaces'.", "check_against_measurements": {"summary": "The barrier for holes was compared with five measured junctions (Schafranek et al., 2011; Treske et al., 2015; Baniecki et al., 2017; Kim et al., 2019; Hoffmann et al., 2026), which are too few for a verdict. Two of the five are photoemission values that their authors think 0.3 and 0.4 eV too small, and two more junctions were left out since laboratories disagree. Its mean error was 0.58 eV in a value, more than the measured values' mean size of 0.34 eV, and 0.43 eV in a change between two junctions, which beats predicting no change (0.73 eV) only through one of the five. Two barriers calculated as 1.1 eV were measured as 0.16 and 0.30 eV, and one calculated as −0.54 eV as 0.15 eV. HSE06, which hadn't been chosen beforehand, did better on the same five, with 0.37 eV in a value and 0.16 eV in a change. The barrier for electrons did worse than predicting no change, with a mean error of 1.2 eV on six junctions, whose values were derived from valence offsets and gaps, or from tunnelling fits that their authors call underestimates (Kim et al., 2017 and 2019; Cho et al., 2021). Alloys and the gaps are unchecked.", "properties": {"barrier for holes": {"bar": "missed, with too few cases, an error in a change of 0.43 eV, against a bar of 0.35 and 0.73 for predicting no change, and an error in a value of 0.58 eV, against a bar of 0.17", "least_change_taken_as_resolved": "0.75 eV"}}, "failed": {"barrier for electrons": "an error in a change of 0.83 eV, against a bar of 0.13 and 0.27 for predicting no change"}}, "no_result": "A layer has next to no gap in r²SCAN, so it has no permittivity to set the hybrid by.", "run_times": ["r²SCAN relaxation of a strained layer in the DFT code, 2 runs (20 atoms): 50 to 56 s each on 16 vCPUs (AMD EPYC).", "r²SCAN bands and permittivity of a strained layer in the DFT code, with no result: 12 s on 16 vCPUs (AMD EPYC).", "r²SCAN relaxation of a strained layer in the DFT code, 2 runs (20 atoms): 65 to 86 s each on 16 vCPUs (Intel Xeon).", "r²SCAN bands and permittivity of a strained layer in the DFT code (20 atoms): 167 s on 16 vCPUs (Intel Xeon).", "r²SCAN relaxation of the superlattice (120 atoms): 303 s on 16 vCPUs (Intel Xeon)."]}